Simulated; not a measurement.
{"formula": "HfZrIr2As2", "space_group": "Pm", "property": "Mössbauer parameters", "of": {"nucleus": "193Ir"}, "method": {"name": "r²SCAN", "program": "dft", "known_error": "These runs use's own PAW data, which differ from the ground state's."}, "notes": ["Spin–orbit coupling is left out, which can move the gradients at and beside Hf and Ir. In our tests it moved some heavy elements' by next to nothing, and Bi's in Bi₂Se₃ by over half.", "Where the asymmetry is near 1, the signs and Vzz's axis say little.", "The line was fitted to shifts from −2.26 to +0.26 mm/s, so one outside that range may be further off.", "The remaining notes are on the crystal's structure and ground state.", "The ground state's band edges weren't searched for again with spin–orbit coupling, so its gap with that may be too wide. The ground state's two gaps alone don't show whether spin–orbit coupling has inverted the bands.", "With spin–orbit coupling a gap in r²SCAN is usually too narrow, unless the bands are inverted, so it needn't be nearer the real one than the gap without."], "caution": "The crystal's structure or ground state is in some doubt; see the notes after the results.", "values": {"sites": {"Ir1": {"isomer_shift_mm_per_s": 0.31, "quadrupole_splitting_mm_per_s": -0.09, "Vzz_1e21_V_per_m2": -0.58, "asymmetry": 0.41, "Vzz_axis": "along its bonds to As and Hf"}, "Ir2": {"isomer_shift_mm_per_s": 0.36, "quadrupole_splitting_mm_per_s": -0.03, "Vzz_1e21_V_per_m2": -0.186, "asymmetry": 0.77, "Vzz_axis": "along its bonds to As and Hf"}, "Ir3": {"isomer_shift_mm_per_s": 0.32, "quadrupole_splitting_mm_per_s": -0.11, "Vzz_1e21_V_per_m2": -0.7, "asymmetry": 0.21, "Vzz_axis": "along its bonds to As and Hf"}, "Ir4": {"isomer_shift_mm_per_s": 0.35, "quadrupole_splitting_mm_per_s": 0.1, "Vzz_1e21_V_per_m2": 0.64, "asymmetry": 0.58, "Vzz_axis": "along b"}, "Ir5": {"isomer_shift_mm_per_s": 0.34, "quadrupole_splitting_mm_per_s": 0.1, "Vzz_1e21_V_per_m2": 0.61, "asymmetry": 0.78, "Vzz_axis": "at 12° to its shortest bond (to As)"}, "Ir6": {"isomer_shift_mm_per_s": 0.34, "quadrupole_splitting_mm_per_s": -0.14, "Vzz_1e21_V_per_m2": -0.81, "asymmetry": 0.95, "Vzz_axis": "along b"}, "Ir7": {"isomer_shift_mm_per_s": 0.33, "quadrupole_splitting_mm_per_s": -0.09, "Vzz_1e21_V_per_m2": -0.61, "asymmetry": 0.17, "Vzz_axis": "along its bonds to As and Hf"}, "Ir8": {"isomer_shift_mm_per_s": 0.33, "quadrupole_splitting_mm_per_s": 0.18, "Vzz_1e21_V_per_m2": 1.06, "asymmetry": 0.78, "Vzz_axis": "at 30° to its shortest bond (to As)"}}, "mean_isomer_shift_mm_per_s": 0.33}, "structure": {"cell": {"a": 8.641, "b": 4.32, "c": 12.962, "beta": 109.48}, "sites": [["Hf", "1a", 0, 0, 0], ["Hf", "1a", 0.2497, 0, 0.4994], ["Hf", "1a", 0.4996, 0, 0.0001], ["Hf", "1b", 0.3743, 0.5, 0.2494], ["Zr", "1a", 0.7493, 0, 0.4994], ["Zr", "1b", 0.125, 0.5, 0.75], ["Zr", "1b", 0.6246, 0.5, 0.75], ["Zr", "1b", 0.8746, 0.5, 0.2494], ["Ir", "1a", 0.0632, 0, 0.6242], ["Ir", "1a", 0.3121, 0, 0.1248], ["Ir", "1a", 0.5607, 0, 0.6243], ["Ir", "1a", 0.8117, 0, 0.1237], ["Ir", "1b", 0.1885, 0.5, 0.3749], ["Ir", "1b", 0.4377, 0.5, 0.876], ["Ir", "1b", 0.6854, 0.5, 0.3738], ["Ir", "1b", 0.9379, 0.5, 0.876], ["As", "1a", 0.1254, 0, 0.2496], ["As", "1a", 0.3747, 0, 0.7499], ["As", "1a", 0.6236, 0, 0.2492], ["As", "1a", 0.875, 0, 0.7503], ["As", "1b", 0.0004, 0.5, 0.4996], ["As", "1b", 0.2499, 0.5, 0.0003], ["As", "1b", 0.4987, 0.5, 0.4992], ["As", "1b", 0.7498, 0.5, 0.9998]], "relaxed_in": "r²SCAN", "starting_structure": "a calculated one from the Open Quantum Materials Database"}, "ground_state": {"method": "r²SCAN", "program": "dft", "energy_above_hull_meV_per_atom": 0, "magnetic_order": "none"}, "notes_on_the_results": {"notes": ["The parameters are for atoms at rest. Velocities are for the γ ray of 73 keV. The splitting has the sign of eQVzz, for the ground level's tabulated quadrupole moment Q of +751 mb (Stone, IAEA, INDC(NDS)-0833, 2021). A site's number counts its element's sites in the structure's order.", "By Löwdin's projections in the DFT code, Ir3's d orbitals hold 8.09 electrons, and dxy + dx²−y² − (dxz + dyz)/2 − dz² is −0.01, with z along the axis of Vzz; Ir6's d orbitals hold 8.10 electrons, and dxy + dx²−y² − (dxz + dyz)/2 − dz² is 0.00, with z along the axis of Vzz; Ir8's d orbitals hold 8.10 electrons, and dxy + dx²−y² − (dxz + dyz)/2 − dz² is 0.00, with z along the axis of Vzz. These counts move charge from anions to cations, so they compare only between sites with like neighbours, and to about 0.03 electron. A positive imbalance makes Vzz more positive, but uneven p orbitals, which aren't counted, often outweigh it.", "The isomer shift is against Ir metal, from the density at the nucleus by a straight line that is fitted to the measured shifts of 7 sites. So few sites make the known error itself unsure, and five of them are complex ions, which we calculated in salts of our own choice.", "The remaining notes are on the crystal's structure and ground state.", "In r²SCAN, a gap as narrow as this crystal's is often half the real one, or less."]}, "run_times": {"this_property": ["r²SCAN single point with electric field gradients (24 atoms, 100 k-points): 1.9 min on 4 vCPUs (Intel Xeon).", "r²SCAN single point (24 atoms, 100 k-points): 65 s on 16 vCPUs (AMD EPYC).", "Together these used 25 vCPU-minutes."]}}